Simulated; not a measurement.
{"formula": "SrZr4(PO4)6", "space_group": "R-3", "property": "point defect", "of": {"defect": "interstitial H"}, "method": {"name": "r²SCAN supercell at one k-point, searched from several starting structures in PBEsol, corrected for its size, and set against HSE06's band edges", "program": "VASP 6.6.1, with our DFT code for the band edges and the permittivity, and pydefect 0.10.1 for the correction", "known_error": "Hydrogen's levels were 0.07 eV from measured ones on average in eight semiconductors, though in wide gaps it came out deep where a shallow state is also seen; formation energies were 0.5 eV off for Schottky and Frenkel pairs, nearly all in halides, and a like calculation of neutral oxygen vacancies was 0.8 eV off."}, "notes": ["Charges from +1 to −1 were calculated, in a supercell of 105 atoms whose images lie 9.3 Å apart. There, at one mean-value k-point, away from Γ, VASP relaxed eleven defect structures with PBEsol, and then, with r²SCAN, the best at each charge that the defect held. A relaxation stops, often at its first step in the second functional, once it is predicted to gain under 4 meV more in the first or 8 meV in the second, and that gain is counted. One that runs out of steps may have up to 50 meV left. The size correction (after Kumagai and Oba) uses a static permittivity of 8.9 to 11.9 by axis.", "Only its likeliest places were calculated, so a lower one may have been missed. Only the nearest neighbours are listed, so longer bonds may be left out. HSE06 often makes so wide a gap too narrow, by a few tenths of an eV or, in the widest, by over 2 eV, so levels may lie further from one edge or both than is given, and one just inside the true gap may be missed. The edges' error also passes into the formation energies of charged states, and of those with a shallow or localised carrier.", "The remaining notes are on the crystal's structure and ground state.", "The gap in r²SCAN is typically 20 to 30% too narrow, by our tests."], "values": {"host_band_gap_eV": 6.41, "stable_charges": [1, -1], "transition_levels": [{"charges": "+1/-1", "above_valence_band_eV": 4.63, "below_conduction_band_eV": 1.78}], "formation_energy_with_fermi_level_at_valence_band_top_eV": {"+1": -2.23, "0": 3.12, "-1": 7.03}, "formation_energy_with_fermi_level_in_mid_gap_eV": 0.98, "growth_for_these_energies": {"favours_the_defect": "most", "chemical_potentials_from_elements_at_0_K_eV": {"H": -0.71}, "in_equilibrium_with": ["H₂ gas at 1000 K and 1 bar"]}}, "structure": {"cell": {"a": 8.738, "c": 23.458}, "sites": [["Sr", "3a", 0, 0, 0], ["Zr", "6c", 0, 0, 0.1496], ["Zr", "6c", 0, 0, 0.3559], ["P", "18f", 0.0083, 0.2907, 0.7476], ["O", "18f", 0.0025, 0.1822, 0.0881], ["O", "18f", 0.0035, 0.8086, 0.1972], ["O", "18f", 0.0568, 0.2201, 0.4029], ["O", "18f", 0.0652, 0.2187, 0.6975]], "relaxed_in": "r²SCAN", "starting_structure": "a calculated one from the Materials Project"}, "ground_state": {"method": "r²SCAN", "program": "our DFT code", "energy_above_hull_meV_per_atom": 0, "magnetic_order": "none"}, "notes_on_the_results": {"notes": ["Aligned by the mean electrostatic potential, HSE06's valence-band top lies 0.81 eV below r²SCAN's, and its conduction-band bottom 0.39 eV above r²SCAN's, whose gap is 5.21 eV with the supercell's settings. Unless it is said below, a deep level stays put while those edges move, so its depth changes by that edge's shift.", "The level (+1/−1) takes more than one electron at once (negative U), and there the charge 0 lies 0.73 eV higher.", "At a charge of +1, it has 1 O at 0.99 Å. At a charge of −1, it has 1 P at 1.42 Å.", "H₂ is taken as no richer than at 1000 K and 1 bar, and all else is at 0 K. Steam and hydrogen's other gaseous compounds are counted only as solids at 0 K, so in a crystal that hydrogen reduces easily the true formation energy is higher. With the Fermi level less than 2.23 eV above the valence-band top its energy is below zero, so it would form until it had pushed the Fermi level back."]}, "run_times": {"this_property": ["Our DFT code, r²SCAN single point (35 atoms, 25 k-points): 13 s on 4 vCPUs (AMD EPYC).", "Our DFT code, HSE06 single point with band energies (35 atoms, 16 k-points, bands at 1 k-point): 96 s on 16 vCPUs (AMD EPYC).", "Our DFT code, r²SCAN single point with band energies (35 atoms, 50 k-points, bands at 4 k-points): 13 s on 16 vCPUs (AMD EPYC).", "Our DFT code, r²SCAN DFPT Γ-point phonons, permittivity and Born charges with their ground state (35 atoms, 25 k-points, further k-points of its own for the field's response): 83 s on 16 vCPUs (AMD EPYC).", "pydefect, finite-size charge corrections, 11 runs: 2 to 3 s each on 4 vCPUs (AMD EPYC), summing to 27 s.", "Its runs, timed or not, include those on the perfect crystal, and any on an element, but not those behind its hull of competing phases."]}}